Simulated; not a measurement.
{"property": "local vibrational modes of a defect", "host": "bulk hexagonal BN", "formula": "BN", "defect": "Be on a site of B paired with C on a site of B", "symbol": "Be_B–C_B", "charge": "-1", "space_group_of_the_host": "P6_3/mmc", "series": ["Local modes of C on a site of B paired with another defect, in bulk hexagonal BN", "Local modes of Be_B–C_B in bulk hexagonal BN, by charge", "Local modes of Be_B–C_B(-1) across hosts"], "method": "Every value is calculated by DFT, and not measured, in the plane-wave PAW program VASP 6.6.1, and is in the meta-GGA r²SCAN unless it's under another method's name. The cell has 96 sites, on the measured lattice (Wyckoff, Crystal Structures, volume 1, 1963), with one mean-value k-point, a cutoff of 500 eV and the PAW files B_GW, Be, C_GW_new and N_GW_new. Its charge has a uniform background, and its forces no correction for that. Each run began with a rough one in PBEsol, from neutral atoms, whose mismatch in charge can set off a BRMIX warning there. The form and spin that it starts from were the lowest at this charge in HSE06, in a search of many sites, shapes and spins in our DFT code, on an earlier build, in which this charge is stable for some Fermi levels. That leaves out states whose carrier spreads into the host's bands. Such a search misses a lower form in about 4% of cases. r²SCAN relaxed that start, and moved the light atom (C#1) by ±0.02 Å along three axes. The other force constants began as the perfect supercell's in r²SCAN, with guessed springs for new bonds. Those that a local mode needs were then calculated, by further moves along it, until at least 95% of it lay along calculated moves. That analysis is by our own code. To compare methods, the screened hybrid HSE06 and the GGAs PBEsol and RPBE were each set to relax the defect in that cell, and to move one light atom there along its stiffest axis. All keep that one lattice. Each method's own would change its values. There is no dispersion term, spin–orbit coupling, temperature or zero-point expansion of the lattice.", "lab_check": "For modes of heavier atoms, r²SCAN passed a check against 45 measured lines in semiconductors, with none in an oxide. It found no mode for one. Its harmonic values of the rest were 2.0% off on average and 9% at worst, and its changes between defects in one host were 8% off, with the right sign in 269 of the 270 that were over 3%. HSE06 was about 2% off, and PBEsol and RPBE 3 to 4% too low. Over both H and heavier atoms, 45 isotope shifts were 4.6% off. Most of the measured lines were read in abstracts, reviews and tables, and no mode in a gap of the host's bands was among them.", "known_error": "In 95 defects in oxides, nitrides and other crystals with wide gaps, a cell of about twice this size changed local modes by 0.5% on average and 2.6% at most, but for one that relaxed otherwise. A 2×2×2 k-mesh changed those of about 120 defects by 0.2% on average and 3% at most. Harder PAW files at 950 eV changed 115 defects' modes by 0.5% on average and 7% at most. Moving every atom changed three defects' by at most 0.2%. A mode near a band's edge can count as local in one cell and not in another, and one can be missed if it's weakly localised, above all in a gap, or if it lies mostly on a displaced neighbour. Under 1,000 cm⁻¹ HSE06's values, which come from its forces, are now and then rough. ", "definitions": "A local mode here lies outside the perfect crystal's phonon bands (over 1% above their top, or in a gap and 2.5% clear of them), and has at least 30% of its kinetic energy on the light atoms and their neighbours. The defect's other atoms may have modes of their own, which are given apart, and only where they were calculated and lie over 2% above the bands. The point group is that of the atoms within about 3 Å of the defect, to 0.05 Å. Modes that it makes degenerate are given as one, at their mean, since the cell's shape and its k-points can split them, and can lower the point group too. Wavenumbers are harmonic unless they're called anharmonic, and are for each element's commonest isotope. Whether a mode shows in infrared absorption or Raman scattering isn't calculated. A light atom's force constants and own wavenumbers are with every other atom held, along its three principal axes, and aren't lines of a spectrum. Its quartiles are those of the wavenumbers among which its kinetic energy along that axis is shared once all atoms move. Inside the host's bands these are rough, since they rest mostly on the perfect crystal's force constants, and are no sharp lines. A small v is a vacancy.", "structure_in_r²SCAN": {"shape": "One C lies on a 3-fold site of B, with 3 N at 1.36 to 1.42 Å. One Be lies on a 3-fold site of B, with 3 N at 1.54 to 1.56 Å. Those two atoms are 2.52 Å apart.", "point_group": "Cs", "atoms_Å": {"C#1": "0.000 0.000 0.000", "N#2": "-1.205 -0.637 -0.007", "N#3": "0.015 1.410 -0.008", "N#4": "1.222 -0.729 -0.008", "Be#5": "-1.245 -2.196 -0.010"}, "largest_force_left_eV/Å": 0.009}, "electrons_in_r²SCAN": {"net_spin_μB": 1, "moments_in_the_atoms'_spheres_μB": {"C#1": 0.38}, "least_gap_within_one_spin_at_the_k_point_eV": 1.23, "energies_of_other_net_spins_above_it_unrelaxed_eV": {"3 μB": 5.04}}, "top_of_the_host's_phonon_bands_in_r²SCAN": "1541 cm⁻¹, from the force constants of a perfect cell of 168 sites. Those lack the long-range field of the longest longitudinal optical waves, which may lie higher, or in a gap. Without that field a gap among the optical bands can also close, and a mode in it then isn't listed.", "local_modes": "In r²SCAN none was found about C#1, whose motion is shared among the host's own modes, or only weakly localised.", "light_atoms_in_r²SCAN": [{"atom": "C#1", "neighbours_Å": {"N#2": 1.363, "N#3": 1.41, "N#4": 1.423}, "principal_axes": [{"axis": "-0.91 -0.43 0.00", "force_constant_eV/Å²": 62.4, "own_wavenumber_cm⁻¹": 1189, "quartiles_cm⁻¹": [710, 1330, 1420]}, {"axis": "-0.43 0.91 0.00", "force_constant_eV/Å²": 53.0, "own_wavenumber_cm⁻¹": 1096, "quartiles_cm⁻¹": [700, 1250, 1270]}, {"axis": "0.00 0.00 1.00", "force_constant_eV/Å²": 0.44, "own_wavenumber_cm⁻¹": 99, "quartiles_cm⁻¹": [0, 0, 0]}]}], "own_wavenumber_of_C#1_along_its_stiffest_axis": {"by_method_cm⁻¹": {"r²SCAN": 1189, "HSE06": 1208, "PBEsol": 1201, "RPBE": 1192}, "methods'_range_as_%_of_their_mean": 1.6}, "bonds_by_method_Å": {"mean from C#1 to N#2 and N#3": {"r²SCAN": 1.386, "HSE06": 1.384, "PBEsol": 1.377, "RPBE": 1.383}}, "host_crystal": {"primitive_cell_Å": ["2.5040 0.0000 0.0000", "-1.2520 2.1685 0.0000", "0.0000 0.0000 6.6610"], "supercell_matrices": {"96 sites": [[3, 0, 1], [-3, 0, 1], [-2, -4, -1]]}}, "run_times": ["r²SCAN relaxation, force constants and local modes, in VASP, in the small cell (96 atoms): 810 s on 16 vCPUs (AMD EPYC).", "HSE06 relaxation and displacements, in VASP, in the small cell (96 atoms): 1,136 s on 32 vCPUs (AMD EPYC).", "PBEsol relaxation and displacements, in VASP, in the small cell (96 atoms): 644 s on 16 vCPUs (AMD EPYC).", "RPBE relaxation and displacements, in VASP, in the small cell (96 atoms): 609 s on 16 vCPUs (AMD EPYC).", "r²SCAN single point at another spin, in VASP, in the small cell (96 atoms): 92 s on 16 vCPUs (AMD EPYC)."]}